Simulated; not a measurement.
{"formula": "La6Si2Te3S", "space_group": "C2/m", "property": "Bader charges", "method": {"name": "r²SCAN+rVV10, with Bader's analysis of the density", "program": "our DFT code", "known_error": "In our tests on over 100 crystals, our DFT code's and VASP's mean charges of an element differed by 0.01 e in the median, and by about 0.3 e at most, in perchlorates, where our DFT code's match a calculation with all the electrons."}, "notes": ["A Bader charge is not an oxidation state: in a salt it's usually smaller, and in an alloy it also counts how the atoms share the space.", "Our own script averages the atoms' charges, and gives any maximum of the density on a bond between two like atoms of a non-metal or metalloid to those atoms.", "Electrons between the atoms, as in an electride, count as an atom's unless the density has a maximum there.", "The values leave out spin–orbit coupling."], "structure": {"cell": {"a": 19.575, "b": 4.419, "c": 8.999, "beta": 105.12}, "sites": [["La", "4i", 0.1613, 0, 0.599], ["La", "4i", 0.1725, 0, 0.0683], ["La", "4i", 0.4927, 0, 0.2643], ["Si", "4i", 0.3357, 0, 0.1713], ["Te", "2a", 0, 0, 0], ["Te", "4i", 0.3343, 0, 0.6662], ["S", "2c", 0, 0, 0.5]], "relaxed_in": "r²SCAN+rVV10", "starting_structure": "a calculated one from the Alexandria database"}, "values": {"mean_charges_e": {"La": 1.56, "Si": -1.92, "Te": -1.33, "S": -1.51}, "mean_basin_volumes_Å3": {"La": 24.1, "Si": 36.5, "Te": 42.3, "S": 31.0}}, "ground_state": {"method": "r²SCAN+rVV10", "program": "our DFT code", "energy_above_hull_meV_per_atom": 19, "magnetic_order": "none"}, "run_times": {"this_property": ["Our DFT code, r²SCAN+rVV10 single point with Bader charges (12 atoms, 288 k-points): 30 s on 16 vCPUs (AMD EPYC)."]}}